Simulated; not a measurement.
{"series": "on several surfaces: first TiBr₄ binds at X–H and loses Br as HBr; and in this step the grafted group loses Br as HBr to another X–H", "what_changes": "the surface", "about": "These values are gathered from the members' own records, and the series may have further members that aren't given here. A pair of members is compared in the methods that have both. The methods disagree on it if two put it in opposite orders, each by more than any stated margin, and it's otherwise too close to tell if one is within that margin. Signs are counted likewise. A percentage is null where the mean size is within the margin. Agreement between methods doesn't show that they're right.", "quantities": [{"quantity": "the barrier from the lowest earlier minimum on the surface to the saddle, in eV", "methods_and_checks": [{"for": ["amorphous SiO₂ with 4.1 OH per nm²"], "about": "Plane-wave PAW DFT on slabs in the DFT code, with no zero-point terms. A learned potential proposed the structures, r²SCAN+rVV10 converged them, and any other method is a single point on those. This sort of step missed our check against measurements. Against 4 measured apparent activation energies, of silanes with silica's OH and of water with Al–CH₃, with zero-point terms added, r²SCAN+rVV10 was off by 0.27 eV on average (31% of their mean size), and too low in 2. On the same structures the error was 0.26 eV (30%) in HSE06-D3(BJ), 0.28 eV (33%) in rev-vdW-DF2, 0.48 eV (56%) in RPBE. Of 5 differences over 0.3 eV between those cases, r²SCAN+rVV10 had the right sign in 3, and was off by 0.45 eV (55%) on average. One reference was measured in supercritical CO₂, and one is our slope through two measured rates. No barrier of a metal precursor, or on a nitride, was checked. As a rough test of energies, one molecule's ligand exchanges in r²SCAN+rVV10 released this share of a whole cycle's measured heat, which includes the film's condensation: 72% for Al₂O₃. RPBE has no dispersion term, so can put a state that dispersion binds, as it does a large adsorbed molecule, far too high. The methods' agreement is therefore also counted without it. A value “on a cluster” is a hybrid's on the slab, corrected to the named method on a cluster that is cut from it, and so isn't independent of that hybrid's."}, {"for": ["hydroxylated anatase TiO₂(001), with 4.7 terminal OH per nm²"], "about": "Plane-wave PAW DFT on slabs in the DFT code, with no zero-point terms. A learned potential proposed the structures, r²SCAN+rVV10 converged them, and any other method is a single point on those. This sort of step missed our check against measurements. Against 4 measured apparent activation energies, of silanes with silica's OH and of water with Al–CH₃, with zero-point terms added, r²SCAN+rVV10 was off by 0.27 eV on average (31% of their mean size), and too low in 2. On the same structures the error was 0.26 eV (30%) in HSE06-D3(BJ), 0.28 eV (33%) in rev-vdW-DF2, 0.48 eV (56%) in RPBE. Of 5 differences over 0.3 eV between those cases, r²SCAN+rVV10 had the right sign in 3, and was off by 0.45 eV (55%) on average. One reference was measured in supercritical CO₂, and one is our slope through two measured rates. No barrier of a metal precursor, or on a nitride, was checked. As a rough test of energies, one molecule's ligand exchanges in r²SCAN+rVV10 released this share of a whole cycle's measured heat, which includes the film's condensation: 72% for Al₂O₃. RPBE has no dispersion term, so can put a state that dispersion binds, as it does a large adsorbed molecule, far too high. The methods' agreement is therefore also counted without it."}], "members": [{"member": "amorphous SiO₂ with 4.1 OH per nm²", "note": "Its first exchange was kept to paired silanols, and so may be at another site than that exchange's own record has. It lies at whichever site of one amorphous patch its own search chose, so a difference from another member can be that of their sites.", "r²SCAN+rVV10": 0.59, "CCSD(T) on a cluster": 0.71, "HSE06-D3(BJ)": 0.64, "rev-vdW-DF2": 0.58, "RPBE": 0.5, "ωB97M-V": 0.73}, {"member": "hydroxylated anatase TiO₂(001), with 4.7 terminal OH per nm²", "r²SCAN+rVV10": 0.5, "HSE06-D3(BJ)": 0.5, "rev-vdW-DF2": 0.42, "RPBE": 0.34, "ωB97M-V": 0.6}], "agreement": {"margin": 0.03, "all methods but CCSD(T) on a cluster and RPBE": {"on_each_member's_sign": {"agree": 2, "disagree": 0}, "on_each_pair's_order": {"agree": 1, "disagree": 0}}, "all methods": {"on_each_member's_sign": {"agree": 2, "disagree": 0}, "on_each_pair's_order": {"agree": 1, "disagree": 0}}, "HSE06-D3(BJ) against r²SCAN+rVV10": {"on_each_member's_sign": {"agree": 2, "disagree": 0}, "on_each_pair's_order": {"agree": 1, "disagree": 0}, "mean_difference": 0.025, "mean_absolute_difference_as_percent_of_the_mean_size": 4.6, "mean_absolute_difference_in_changes_between_members_as_percent_of_their_mean_size": 55.6}, "rev-vdW-DF2 against r²SCAN+rVV10": {"on_each_member's_sign": {"agree": 2, "disagree": 0}, "on_each_pair's_order": {"agree": 1, "disagree": 0}, "mean_difference": -0.045, "mean_absolute_difference_as_percent_of_the_mean_size": 8.3, "mean_absolute_difference_in_changes_between_members_as_percent_of_their_mean_size": 77.8}, "ωB97M-V against r²SCAN+rVV10": {"on_each_member's_sign": {"agree": 2, "disagree": 0}, "on_each_pair's_order": {"agree": 1, "disagree": 0}, "mean_difference": 0.12, "mean_absolute_difference_as_percent_of_the_mean_size": 22.0, "mean_absolute_difference_in_changes_between_members_as_percent_of_their_mean_size": 44.4}, "RPBE against r²SCAN+rVV10": {"on_each_member's_sign": {"agree": 2, "disagree": 0}, "on_each_pair's_order": {"agree": 1, "disagree": 0}, "mean_difference": -0.125, "mean_absolute_difference_as_percent_of_the_mean_size": 22.9, "mean_absolute_difference_in_changes_between_members_as_percent_of_their_mean_size": 77.8}}}, {"quantity": "the largest rise on the whole way from the reactants to the products, any desorption included, in eV", "methods_and_checks": [{"for": ["amorphous SiO₂ with 4.1 OH per nm²"], "about": "Plane-wave PAW DFT on slabs in the DFT code, with no zero-point terms. A learned potential proposed the structures, r²SCAN+rVV10 converged them, and any other method is a single point on those. This sort of step missed our check against measurements. Against 4 measured apparent activation energies, of silanes with silica's OH and of water with Al–CH₃, with zero-point terms added, r²SCAN+rVV10 was off by 0.27 eV on average (31% of their mean size), and too low in 2. On the same structures the error was 0.26 eV (30%) in HSE06-D3(BJ), 0.28 eV (33%) in rev-vdW-DF2, 0.48 eV (56%) in RPBE. Of 5 differences over 0.3 eV between those cases, r²SCAN+rVV10 had the right sign in 3, and was off by 0.45 eV (55%) on average. One reference was measured in supercritical CO₂, and one is our slope through two measured rates. No barrier of a metal precursor, or on a nitride, was checked. As a rough test of energies, one molecule's ligand exchanges in r²SCAN+rVV10 released this share of a whole cycle's measured heat, which includes the film's condensation: 72% for Al₂O₃. RPBE has no dispersion term, so can put a state that dispersion binds, as it does a large adsorbed molecule, far too high. The methods' agreement is therefore also counted without it. A value “on a cluster” is a hybrid's on the slab, corrected to the named method on a cluster that is cut from it, and so isn't independent of that hybrid's."}, {"for": ["hydroxylated anatase TiO₂(001), with 4.7 terminal OH per nm²"], "about": "Plane-wave PAW DFT on slabs in the DFT code, with no zero-point terms. A learned potential proposed the structures, r²SCAN+rVV10 converged them, and any other method is a single point on those. This sort of step missed our check against measurements. Against 4 measured apparent activation energies, of silanes with silica's OH and of water with Al–CH₃, with zero-point terms added, r²SCAN+rVV10 was off by 0.27 eV on average (31% of their mean size), and too low in 2. On the same structures the error was 0.26 eV (30%) in HSE06-D3(BJ), 0.28 eV (33%) in rev-vdW-DF2, 0.48 eV (56%) in RPBE. Of 5 differences over 0.3 eV between those cases, r²SCAN+rVV10 had the right sign in 3, and was off by 0.45 eV (55%) on average. One reference was measured in supercritical CO₂, and one is our slope through two measured rates. No barrier of a metal precursor, or on a nitride, was checked. As a rough test of energies, one molecule's ligand exchanges in r²SCAN+rVV10 released this share of a whole cycle's measured heat, which includes the film's condensation: 72% for Al₂O₃. RPBE has no dispersion term, so can put a state that dispersion binds, as it does a large adsorbed molecule, far too high. The methods' agreement is therefore also counted without it."}], "members": [{"member": "amorphous SiO₂ with 4.1 OH per nm²", "note": "Its first exchange was kept to paired silanols, and so may be at another site than that exchange's own record has. It lies at whichever site of one amorphous patch its own search chose, so a difference from another member can be that of their sites.", "r²SCAN+rVV10": 0.59, "CCSD(T) on a cluster": 0.71, "HSE06-D3(BJ)": 0.64, "rev-vdW-DF2": 0.58, "RPBE": 0.5, "ωB97M-V": 0.73}, {"member": "hydroxylated anatase TiO₂(001), with 4.7 terminal OH per nm²", "r²SCAN+rVV10": 0.5, "HSE06-D3(BJ)": 0.5, "rev-vdW-DF2": 0.42, "RPBE": 0.34, "ωB97M-V": 0.6}], "agreement": {"margin": 0.03, "all methods but CCSD(T) on a cluster and RPBE": {"on_each_member's_sign": {"agree": 2, "disagree": 0}, "on_each_pair's_order": {"agree": 1, "disagree": 0}}, "all methods": {"on_each_member's_sign": {"agree": 2, "disagree": 0}, "on_each_pair's_order": {"agree": 1, "disagree": 0}}, "HSE06-D3(BJ) against r²SCAN+rVV10": {"on_each_member's_sign": {"agree": 2, "disagree": 0}, "on_each_pair's_order": {"agree": 1, "disagree": 0}, "mean_difference": 0.025, "mean_absolute_difference_as_percent_of_the_mean_size": 4.6, "mean_absolute_difference_in_changes_between_members_as_percent_of_their_mean_size": 55.6}, "rev-vdW-DF2 against r²SCAN+rVV10": {"on_each_member's_sign": {"agree": 2, "disagree": 0}, "on_each_pair's_order": {"agree": 1, "disagree": 0}, "mean_difference": -0.045, "mean_absolute_difference_as_percent_of_the_mean_size": 8.3, "mean_absolute_difference_in_changes_between_members_as_percent_of_their_mean_size": 77.8}, "ωB97M-V against r²SCAN+rVV10": {"on_each_member's_sign": {"agree": 2, "disagree": 0}, "on_each_pair's_order": {"agree": 1, "disagree": 0}, "mean_difference": 0.12, "mean_absolute_difference_as_percent_of_the_mean_size": 22.0, "mean_absolute_difference_in_changes_between_members_as_percent_of_their_mean_size": 44.4}, "RPBE against r²SCAN+rVV10": {"on_each_member's_sign": {"agree": 2, "disagree": 0}, "on_each_pair's_order": {"agree": 1, "disagree": 0}, "mean_difference": -0.125, "mean_absolute_difference_as_percent_of_the_mean_size": 22.9, "mean_absolute_difference_in_changes_between_members_as_percent_of_their_mean_size": 77.8}}}, {"quantity": "the reaction energy, in eV", "methods_and_checks": [{"for": ["amorphous SiO₂ with 4.1 OH per nm²"], "about": "Plane-wave PAW DFT on slabs in the DFT code, with no zero-point terms. A learned potential proposed the structures, r²SCAN+rVV10 converged them, and any other method is a single point on those. This sort of step missed our check against measurements. Against 4 measured apparent activation energies, of silanes with silica's OH and of water with Al–CH₃, with zero-point terms added, r²SCAN+rVV10 was off by 0.27 eV on average (31% of their mean size), and too low in 2. On the same structures the error was 0.26 eV (30%) in HSE06-D3(BJ), 0.28 eV (33%) in rev-vdW-DF2, 0.48 eV (56%) in RPBE. Of 5 differences over 0.3 eV between those cases, r²SCAN+rVV10 had the right sign in 3, and was off by 0.45 eV (55%) on average. One reference was measured in supercritical CO₂, and one is our slope through two measured rates. No barrier of a metal precursor, or on a nitride, was checked. As a rough test of energies, one molecule's ligand exchanges in r²SCAN+rVV10 released this share of a whole cycle's measured heat, which includes the film's condensation: 72% for Al₂O₃. RPBE has no dispersion term, so can put a state that dispersion binds, as it does a large adsorbed molecule, far too high. The methods' agreement is therefore also counted without it. A value “on a cluster” is a hybrid's on the slab, corrected to the named method on a cluster that is cut from it, and so isn't independent of that hybrid's."}, {"for": ["hydroxylated anatase TiO₂(001), with 4.7 terminal OH per nm²"], "about": "Plane-wave PAW DFT on slabs in the DFT code, with no zero-point terms. A learned potential proposed the structures, r²SCAN+rVV10 converged them, and any other method is a single point on those. This sort of step missed our check against measurements. Against 4 measured apparent activation energies, of silanes with silica's OH and of water with Al–CH₃, with zero-point terms added, r²SCAN+rVV10 was off by 0.27 eV on average (31% of their mean size), and too low in 2. On the same structures the error was 0.26 eV (30%) in HSE06-D3(BJ), 0.28 eV (33%) in rev-vdW-DF2, 0.48 eV (56%) in RPBE. Of 5 differences over 0.3 eV between those cases, r²SCAN+rVV10 had the right sign in 3, and was off by 0.45 eV (55%) on average. One reference was measured in supercritical CO₂, and one is our slope through two measured rates. No barrier of a metal precursor, or on a nitride, was checked. As a rough test of energies, one molecule's ligand exchanges in r²SCAN+rVV10 released this share of a whole cycle's measured heat, which includes the film's condensation: 72% for Al₂O₃. RPBE has no dispersion term, so can put a state that dispersion binds, as it does a large adsorbed molecule, far too high. The methods' agreement is therefore also counted without it."}], "members": [{"member": "amorphous SiO₂ with 4.1 OH per nm²", "note": "Its first exchange was kept to paired silanols, and so may be at another site than that exchange's own record has. It lies at whichever site of one amorphous patch its own search chose, so a difference from another member can be that of their sites.", "r²SCAN+rVV10": 0.57, "CCSD(T) on a cluster": 0.49, "HSE06-D3(BJ)": 0.59, "rev-vdW-DF2": 0.44, "RPBE": -0.06, "ωB97M-V": 0.49}, {"member": "hydroxylated anatase TiO₂(001), with 4.7 terminal OH per nm²", "r²SCAN+rVV10": 0.49, "HSE06-D3(BJ)": 0.49, "rev-vdW-DF2": 0.35, "RPBE": -0.16, "ωB97M-V": 0.37}], "agreement": {"margin": 0.03, "all methods but CCSD(T) on a cluster and RPBE": {"on_each_member's_sign": {"agree": 2, "disagree": 0}, "on_each_pair's_order": {"agree": 1, "disagree": 0}}, "all methods": {"on_each_member's_sign": {"agree": 0, "disagree": 2}, "on_each_pair's_order": {"agree": 1, "disagree": 0}}, "HSE06-D3(BJ) against r²SCAN+rVV10": {"on_each_member's_sign": {"agree": 2, "disagree": 0}, "on_each_pair's_order": {"agree": 1, "disagree": 0}, "mean_difference": 0.01, "mean_absolute_difference_as_percent_of_the_mean_size": 1.9, "mean_absolute_difference_in_changes_between_members_as_percent_of_their_mean_size": 25.0}, "rev-vdW-DF2 against r²SCAN+rVV10": {"on_each_member's_sign": {"agree": 2, "disagree": 0}, "on_each_pair's_order": {"agree": 1, "disagree": 0}, "mean_difference": -0.135, "mean_absolute_difference_as_percent_of_the_mean_size": 25.5, "mean_absolute_difference_in_changes_between_members_as_percent_of_their_mean_size": 12.5}, "ωB97M-V against r²SCAN+rVV10": {"on_each_member's_sign": {"agree": 2, "disagree": 0}, "on_each_pair's_order": {"agree": 1, "disagree": 0}, "mean_difference": -0.1, "mean_absolute_difference_as_percent_of_the_mean_size": 18.9, "mean_absolute_difference_in_changes_between_members_as_percent_of_their_mean_size": 50.0}, "RPBE against r²SCAN+rVV10": {"on_each_member's_sign": {"agree": 0, "disagree": 2}, "on_each_pair's_order": {"agree": 1, "disagree": 0}, "mean_difference": -0.64, "mean_absolute_difference_as_percent_of_the_mean_size": 120.8, "mean_absolute_difference_in_changes_between_members_as_percent_of_their_mean_size": 25.0}}}]}